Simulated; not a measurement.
{"formula": "SnTe", "space_group": "Fm-3m", "property": "the optical frequencies, with the atoms that move in each", "method": {"name": "lattice dynamics at Γ, starting from the crystal as relaxed in HSE06+D3", "program": "our DFT code", "run_in": "HSE06+D3", "as_run": ["Our DFT code calculated the vibrations at Γ by perturbation theory in HSE06+D3, for the relaxed crystal."], "by_quantity": ["highest phonon at Γ without LO–TO splitting: HSE06+D3; negative for an imaginary frequency, though too near zero to be told from a real one"], "in_general": "The harmonic frequencies at the zone centre of the primitive cell are calculated in the ground state's own method and magnetic order, for a metal or an insulator. They leave out the longitudinal shift, anharmonicity and the rest of the zone, so they can't show that a crystal is stable. Against 15 or more crystals' measurements, r²SCAN's and HSE06's highest frequency was typically 2 or 3% off, more if soft. Our DFT code gives the force constants, or VASP the forces on displaced atoms, from which our own scripts take them. The scripts impose the crystal's symmetry and the acoustic sum rule, and find the modes."}, "notes": ["Our DFT code calculated the vibrations at Γ by perturbation theory in HSE06+D3, for the relaxed crystal."], "caution": "Some of these results are doubtful; see the notes after them.", "structure": {"cell": {"a": 6.235}, "sites": [["Sn", "4a", 0, 0, 0], ["Te", "4b", 0.5, 0.5, 0.5]], "relaxed_in": "HSE06+D3", "starting_structure": "a measured one from the Crystallography Open Database"}, "values": {"lowest_optical_vibration_at_Γ_in_cm⁻¹": -15, "highest_vibration_at_Γ_without_the_longitudinal_shift_in_cm⁻¹": -15}, "notes_on_the_results": {"notes": ["Optical vibrations at Γ in cm⁻¹: 15i (×3). Its kinetic energy is 52% Sn and 48% Te.", "The lowest frequency is too near zero to tell whether the crystal would distort, since for such a vibration a real one under 20 cm⁻¹ can't be told from an imaginary one.", "With an imaginary vibration, no element's frequency in step with its copies is given, nor the root mean square of all."], "on_the_method": {"caveats": ["The lowest frequency is too near zero to tell whether the crystal would distort, since for such a vibration a real one under 20 cm⁻¹ can't be told from an imaginary one."]}}, "run_times": {"this_calculation": ["Our DFT code, HSE06+D3 DFPT Γ-point phonons with their ground state (2 atoms, 9×9×9 k-mesh): 46 s on 32 vCPUs (AMD EPYC)."]}}